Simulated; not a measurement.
{"step": "Ir(acac)3* → Ir(CH3C(O)CC(CH3)O)(acac)2* + H*", "covered_by": "CH3*, 6 in the cell, or 3.7 a nm²", "abbreviations": {"acac": "acetylacetonate, C5H7O2"}, "face": "Ir(111)", "about": "Part of a network of reactions for the thermal atomic layer deposition of Ir on itself. The slab was cut from the crystal at rev-vdW-DF2's lattice (a = 3.859 Å), and is 11.1 Å thick, with its lowest 67% of atoms held. In rev-vdW-DF2's tests of this slab with Cl, CO and an adatom, a finer k-mesh than the energies' moved an energy of adsorption by up to 0.02 eV (1.0%), a wider cell (where the site was the same) by 0.05 eV (2.3%), and more held layers by 0.06 eV (2.9%), where the percentages are of those energies' mean size.", "method": "Plane-wave PAW DFT in our DFT code. rev-vdW-DF2 made the structures and vibrations, from starts that learned potentials proposed, and r²SCAN+rVV10, optB88-vdW and RPBE are single points on those structures. optB88-vdW is close kin to rev-vdW-DF2, so their agreement shows little. RPBE has no dispersion, so it binds large fragments too weakly, to the slab and to each other. A star marks what is adsorbed. Energies are electronic, with no zero-point energy unless they say so. PET-MAD ran with D3 dispersion. The slab is Ir150, with its lowest 100 atoms held, in a cell of 1.61 nm² by 32.5 Å, with a dipole correction. Its k-mesh is 2×2 shifted for structures and 3×3 shifted for energies, which are extrapolated from a Gaussian smearing of 0.2 eV. Each energy had a search for lower electronic states. rev-vdW-DF2's also tested for a magnet, and the other methods have spin only where it found one. In a bond or a structure the slab's atoms are marked (s) and the layer's (l), and z is from the slab's highest atom under the layer alone. Atoms count as bonded within 1.22 times the sum of their covalent radii plus 0.1 Å, and hollows of different stacking aren't told apart. Wavenumbers are with the slab held still, so by the reduced mass the stretch of a bond to one of its atoms is too low, by up to about half where that atom is much the lighter. The layer is held still too, so the stretch of a heavy atom's bond to one of its light atoms can be several times too low. The layer's copies are spectators, and whatever the equation names is added to them. Every structure has that same count, which stay whole on the slab but are arranged anew, and its energy is taken against the layer alone, as its own search arranged it, which needn't be the lowest way. What is added can squeeze the spectators into the rest of a small cell, which can cost more than on a wide face at this coverage. Only a metal atom that is added, bare or in a complex, may bond to spectators, and not if one of its ligands is their like. Any other bond to one counts as another species, and so as another step. Whether such a layer would form, or last at a process's temperature, isn't tested here. Each reactant and product is at its lowest found, in a cell of its own with the whole layer. But Ir(acac)3* was sought by landing the free molecule, so a lower form may lie behind a barrier. A path may pass through such a form, and the values still count from the given one.", "the_layer_alone_in_rev-vdW-DF2": {"copies_by_their_bonds": {"C to 1 Ir": 6}}, "search": "The learned potential PET-MAD began 18 scans and 40 guesses with the bonds half made, tried tops in 64 further arrangements of the spectators, and refined the lowest. DFT tried 3 of its lowest paths, and a lower one may exist. Moves between sites, of the spectators too, are taken to be faster than the step.", "known_errors": ["Against 15 barriers of small molecules on Ru, Rh, Ir and NiAl, derived from measurements (three are those of functionals that match molecular beams, one of them RPBE), the mean absolute error was 0.41 eV (46% of the mean size) in rev-vdW-DF2, 0.50 (55%) in r²SCAN+rVV10, 0.35 (39%) in optB88-vdW and 0.16 (18%) in RPBE. On average rev-vdW-DF2 put the 7 from the gas 0.56 eV (77%) too low, the 5 splittings on the surface 0.29 eV (31%) too low and the 3 recombinations 0.28 eV (22%) too high. In rev-vdW-DF2, 29 differences between them of over 0.2 eV (0.87 on average) were 58% off, and 86% had the right sign. So rev-vdW-DF2 missed our pass mark (0.2 eV and 25%, with differences under 50% off and 85% right in sign). RPBE met it. Trends between faces are barely tested. No measured case had a halogen, a precursor or a large ligand, or was on Mo or a silicide.", "In all 26 whole reactions that were checked against tabulated enthalpies (of metal halides, carbonyls and RuO₄), all four methods put the way from the gaseous precursor to the film too far uphill, by a mean 1.6 to 1.9 eV a molecule (47% to 57% of the mean size). Their spread doesn't show this error, and how it's shared among the steps is unknown.", "That check is of clean faces. Among spectators only two values were checked, water's binding among O on Ru and CO's barrier to burning among O on Rh (with 0.44 of a layer, against the measured 0.5), and the mean absolute error was 0.18 eV (20% of the mean size) in rev-vdW-DF2, 0.33 (37%) in r²SCAN+rVV10, 0.18 (21%) in optB88-vdW and 0.27 (30%) in RPBE. These are too few for a pass.", "A lower arrangement may exist. A fragment that is no step's reactant has seldom had such a start.", "Of 161 random states and tops on covered faces, a search twice as long from another seed found one lower by over 0.1 eV for 29 (18%), by 1.12 eV at most, and only a higher one for 25. It found one for 1 of the 2 that had none.", "In 14 random cases with no spin in the narrower cells, VASP's r²SCAN+rVV10 gave the saddles' heights over their two ends within 0.008 eV of this program's on average (1.0% of their mean size), and 0.04 eV at worst."], "outcome": "The top is a saddle that was converged on DFT's forces, with a negative curvature along its mode. DFT relaxations from its two sides gave the structures before and after it. Those could stop at 0.05 eV/Å, so either may be a shelf and no true minimum.", "top_above_the_reactants_eV": {"covered": {"rev-vdW-DF2": 0.43, "r²SCAN+rVV10": 0.42, "optB88-vdW": 0.5, "RPBE": 0.55, "range": "0.13 eV, 27% of their mean size (0.08 eV without RPBE)"}, "clean": {"rev-vdW-DF2": 0.5, "r²SCAN+rVV10": 0.5, "optB88-vdW": 0.57, "RPBE": 0.55}}, "top_above_the_free_molecule_eV": {"covered": {"rev-vdW-DF2": -1.06, "r²SCAN+rVV10": -1.95, "optB88-vdW": -1.04, "RPBE": 3.74, "range": "5.69 eV, 292% of their mean size (0.91 eV without RPBE)", "signs": "differ, but only by RPBE's"}, "clean": {"rev-vdW-DF2": -1.72, "r²SCAN+rVV10": -2.56, "optB88-vdW": -1.65, "RPBE": 2.08}}, "rise_of_the_top_from_the_clean_face_eV": {"rev-vdW-DF2": 0.66, "r²SCAN+rVV10": 0.62, "optB88-vdW": 0.61, "RPBE": 1.66, "range": "1.05 eV, 118% of their mean size (0.05 eV without RPBE)", "signs": "agree"}, "rates": {"about": "By transition-state theory, at kT/h over the highest in free energy of the top and the two sides, with no tunnelling, diffusion or count of equivalent paths. Where two fragments meet, a constant is per site, and is to be multiplied by both coverages. The adsorbate's atoms vibrate harmonically on a rigid slab, with imaginary modes and those under 50 cm⁻¹ raised to that, which understates the entropy of what is loosely bound. They leave out the layer's own vibrations and the entropy of its arrangements. The products apart have no energy here, so no rise to them is counted.", "°C": [200, 300, 400], "forward": {"rev-vdW-DF2_zero_point_change_to_the_top_eV": -0.15, "rev-vdW-DF2_prefactor_over_the_top_at_300_°C_per_s": "1.2e+13", "log10_rate_constant_per_s": {"rev-vdW-DF2": [10.0, 10.6, 11.0], "r²SCAN+rVV10": [10.1, 10.7, 11.2], "optB88-vdW": [9.3, 10.0, 10.6], "RPBE": [8.8, 9.6, 10.2], "range": [1.3, 1.1, 1.0], "range_without_RPBE": [0.8, 0.7, 0.6]}}, "from_the_gas": {"about": "Of an ideal gas that is trapped at every collision, and then either leaves or takes this step, on 15 sites a nm². It assumes a free way to where the path begins, which may be a ready hole in the layer, so the real chance may be orders of magnitude lower.", "collisions_per_site_and_s_at_10_Pa": [3600.0, 3300.0, 3100.0], "log10_chance_per_collision_if_the_way_in_is_free": {"rev-vdW-DF2": [0.0, -0.1, -1.1], "r²SCAN+rVV10": [0.0, 0.0, 0.0], "optB88-vdW": [0.0, -0.2, -1.3], "RPBE": [-48.5, -41.8, -37.0], "range": [48.5, 41.8, 37.0], "range_without_RPBE": [0.0, 0.2, 1.3]}}}, "in_rev-vdW-DF2": {"apart": {"Ir(acac)3*": "C to 1 Ir (×4); O to 1 Ir (×2)"}, "along_the_path": {"before": {"eV_against_the_top_on_the_structures_mesh": -0.41, "parting_C8–H9_Å": 1.12, "bonded": "C to 1 Ir (×4); O to 1 Ir (×2)"}, "top": {"eV_against_the_top_on_the_structures_mesh": 0.0, "parting_C8–H9_Å": 1.55, "bonded": "C to 2 Ir; H to 1 Ir; C to 1 Ir (×3); O to 1 Ir (×2)"}, "after": {"eV_against_the_top_on_the_structures_mesh": -0.43, "parting_C8–H9_Å": 2.84, "bonded": "C to 2 Ir; H to 2 Ir; C to 1 Ir (×3); O to 1 Ir (×2)"}}, "at_the_top": {"bonds_to_the_slab_Å": {"C8–Ir(s)": [2.08, 2.29], "H9–Ir(s)": [1.65], "C10–Ir(s)": [2.09], "O15–Ir(s)": [2.16], "C36–Ir(s)": [2.21], "C38–Ir(s)": [2.2], "O43–Ir(s)": [2.08]}, "own_bonds_Å": {"C2–C6": 1.49, "Ir1–O7": 2.02, "C6–O7": 1.27, "C6–C8": 1.46, "C8–C10": 1.52, "C10–C11": 1.52, "Ir1–O15": 2.05, "C10–O15": 1.46, "C16–C20": 1.5, "Ir1–O21": 2.0, "C20–O21": 1.29, "C20–C22": 1.4, "C22–C24": 1.4, "C24–C25": 1.5, "Ir1–O29": 2.01, "C24–O29": 1.28, "C30–C34": 1.5, "Ir1–O35": 2.0, "C34–O35": 1.27, "C34–C36": 1.45, "C36–C38": 1.5, "C38–C39": 1.52, "Ir1–O43": 2.12, "C38–O43": 1.45}, "bader_charge_e": -0.57, "bader_charges_e": {"Ir1": 1.55, "C2": -0.0, "C6": 0.78, "O7": -1.06, "C8": -0.2, "C10": 0.35, "C11": 0.03, "O15": -0.92, "C16": 0.03, "C20": 0.72, "O21": -1.04, "C22": -0.05, "C24": 0.73, "C25": 0.02, "O29": -1.05, "C30": 0.01, "C34": 0.77, "O35": -1.06, "C36": -0.1, "C38": 0.35, "C39": 0.03, "O43": -0.94}, "work_function_eV": {"the_layer_alone": 5.16, "with_it": 3.74}, "wavenumbers_cm-1": "759i 27 46 50 67 71 81 84 91 121 132 140 165 172 173 183 187 193 201 216 222 231 238 241 251 253 271 277 284 291 296 310 323 328 350 395 414 425 438 461 469 475 511 537 542 545 596 602 623 627 640 643 651 689 696 712 752 760 775 831 837 917 920 928 944 949 974 980 985 997 1004 1014 1015 1016 1017 1020 1050 1054 1112 1141 1189 1192 1248 1265 1325 1325 1337 1341 1349 1351 1353 1359 1393 1395 1395 1406 1408 1411 1415 1416 1420 1421 1427 1453 1457 1505 1519 1529 1968 2782 2885 2898 2936 2942 2954 2957 2960 2960 2995 3010 3010 3020 3047 3053 3055 3057 3058 3083 3111", "to_the_nearest_spectators_Å": ["H13–H(l) 1.90", "H42–H(l) 2.00", "H41–H(l) 2.22"], "structure_Å": "Ir1 0.00 0.00 3.31; C2 -0.80 4.24 3.06; H3 -1.36 4.65 2.19; H4 0.00 4.98 3.27; H5 -1.47 4.14 3.92; C6 -0.21 2.92 2.70; O7 -0.58 1.94 3.42; C8 0.75 2.77 1.61; H9 1.38 4.18 1.68; C10 1.92 1.82 1.82; C11 2.86 2.25 2.93; H12 2.32 2.39 3.88; H13 3.65 1.51 3.10; H14 3.33 3.20 2.65; O15 1.46 0.44 1.94; C16 2.44 0.69 6.74; H17 2.25 0.59 7.82; H18 3.24 0.00 6.44; H19 2.79 1.71 6.53; C20 1.20 0.39 5.93; O21 1.41 0.43 4.66; C22 -0.02 0.14 6.56; H23 -0.02 0.19 7.65; C24 -1.24 -0.19 5.95; C25 -2.47 -0.41 6.78; H26 -3.30 0.19 6.38; H27 -2.77 -1.47 6.71; H28 -2.31 -0.16 7.83; O29 -1.43 -0.34 4.69; C30 0.94 -4.19 3.34; H31 1.89 -3.99 3.84; H32 0.27 -4.72 4.04; H33 1.09 -4.86 2.48; C34 0.27 -2.92 2.92; O35 0.72 -1.86 3.47; C36 -0.86 -3.00 2.02; H37 -1.26 -4.03 2.08; C38 -1.98 -2.01 1.97; C39 -3.08 -2.10 3.03; H40 -2.64 -2.23 4.03; H41 -3.65 -1.16 3.03; H42 -3.76 -2.92 2.83; O43 -1.47 -0.65 1.93; Ir(s) -0.13 2.06 -0.14; Ir(s) 1.30 4.34 0.04; Ir(s) 2.71 1.98 -0.11; Ir(s) 1.32 -0.33 -0.08; Ir(s) -0.04 -2.77 -0.02; Ir(s) -2.77 -2.60 0.01; Ir(s) -1.41 -0.29 -0.11; H(l) 4.53 -0.08 2.57; H(l) -3.11 -4.79 2.51; H(l) -5.45 -0.07 2.32"}}, "notes": ["In RPBE the reactant lies above the free molecule at this structure, so barriers and rates from that state mean little there."], "doubts": ["The barrier to getting through the layer from the gas has no estimate here, and may be what limits this step."], "run_times": ["a search for a fragment's layers with the learned potential PET-MAD (250 atoms): 11,348 s on 16 vCPUs (AMD EPYC).", "anneals by molecular dynamics, and relaxations with a learned potential, and not DFT (174 atoms): 118 s on one shared H100.", "relaxations with a learned potential, and not DFT (174 atoms): 2 s on one shared H100.", "rev-vdW-DF2 relaxation of a slab in our DFT code, 4 runs (174 atoms): 318 to 416 s each on 16 vCPUs (AMD EPYC, Intel Xeon).", "a run of our DFT code that needed more memory, 2 runs (174 atoms): 297 to 578 s each on 16 vCPUs (AMD EPYC, Intel Xeon).", "rev-vdW-DF2 single point on a slab in our DFT code, with a search for lower electronic states, 3 runs (174 to 217 atoms): 925 to 3,170 s each on 32 vCPUs (AMD EPYC, Intel Xeon).", "a search for a fragment's poses with the learned potential PET-MAD (193 atoms): 1,381 s on 16 vCPUs (AMD EPYC).", "a search for a step's saddles with the learned potential PET-MAD, 2 runs (193 to 217 atoms): 2,074 to 2,710 s each on 16 vCPUs (AMD EPYC).", "a search for a fragment's poses among spectators with the learned potential PET-MAD (217 atoms): 1,542 s on 16 vCPUs (AMD EPYC).", "rev-vdW-DF2 search for a saddle and its ends in our DFT code, with the learned potential PET-MAD choosing the steps (217 atoms): 8,007 s on 16 vCPUs (Intel Xeon).", "r²SCAN+rVV10 single point on a slab in our DFT code, with a search for lower electronic states (174 atoms): 799 s on 16 vCPUs (AMD EPYC).", "optB88-vdW single point on a slab in our DFT code, with a search for lower electronic states (174 atoms): 367 s on 16 vCPUs (Intel Xeon).", "RPBE single point on a slab in our DFT code, with a search for lower electronic states (174 atoms): 258 s on 16 vCPUs (Intel Xeon).", "rev-vdW-DF2 single point on a slab in our DFT code, with a search for lower electronic states (174 atoms): 298 s on 16 vCPUs (Intel Xeon).", "r²SCAN+rVV10 single point on a slab in our DFT code, with a search for lower electronic states (217 atoms): 458 s on 32 vCPUs (AMD EPYC).", "optB88-vdW single point on a slab in our DFT code, with a search for lower electronic states (217 atoms): 208 s on 32 vCPUs (AMD EPYC).", "RPBE single point on a slab in our DFT code, with a search for lower electronic states (217 atoms): 123 s on 32 vCPUs (AMD EPYC).", "rev-vdW-DF2 force constants of an adsorbate by finite differences in our DFT code, 8 runs (217 atoms): 1,726 to 10,627 s each on 16 vCPUs (AMD EPYC, Intel Xeon)."]}